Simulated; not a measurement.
{"formula": "BaTiO3", "space_group": "P4mm", "property": "relaxed structure and ground state", "method": {"name": "revPBE+D3", "program": "dft", "in_general": "The crystal is relaxed with density functional theory in a plane-wave PAW code, using revPBE+D3, with spin. That is revPBE, a GGA functional, with the D3(BJ) correction for dispersion forces. DFT starts from a learned potential's guess (PET-MAD or PET-OMat) where that lies near the starting structure, and from the starting structure too where the guess goes far. A few collinear magnetic orders are tried wherever a moment survives, and the relaxation keeps the starting symmetry unless such an order lowers it. All this is at 0 K, for perfectly ordered crystals, without zero-point energy, spin–orbit coupling or a Hubbard U."}, "values": {"volume_Å3_per_atom": 12.94, "density_g_per_cm3": 5.98, "formation_energy_eV_per_atom": -3.091, "band_gap_eV": 1.89, "least_direct_gap_eV": 2.32, "magnetic_order": "none"}, "structure": {"cell": {"a": 3.975, "c": 4.094}, "sites": [["Ba", "1a", 0, 0, 0], ["Ti", "1b", 0.5, 0.5, 0.4828], ["O", "1b", 0.5, 0.5, 0.0347], ["O", "2c", 0.5, 0, 0.5218]], "relaxed_in": "revPBE+D3", "starting_structure": "a measured one from the Crystallography Open Database", "before_relaxation": {"space_group": "P4mm", "cell": {"a": 3.99, "c": 4.023}, "sites": [["Ba", "1a", 0, 0, 0], ["Ti", "1b", 0.5, 0.5, 0.478], ["O", "1b", 0.5, 0.5, 0.021], ["O", "2c", 0.5, 0, 0.512]]}}, "measured": ["Measured at 298 K: a = 3.990 Å and c = 4.023 Å (Aimi et al., Journal of the Ceramic Society of Japan, 2020; COD 1559964). The relaxed volume is 1.0% larger. In the measured cell, the relaxed fractional coordinates put every atom within 0.04 Å of its measured place."], "notes_on_the_results": {"notes": ["Relaxed BaTiO₃: space group P4mm, 5 atoms in the primitive cell, 12.94 Å³ per atom, 5.98 g/cm³", "Neighbours: Ba has 12 O (4 at 2.79, 4 at 2.81 and 4 at 2.92 Å) [BaO₁₂ cuboctahedron]. Ti has 6 O (1 at 1.83, 4 at 1.99 and 1 at 2.26 Å) [TiO₆ octahedron, uneven bonds, angles 85 to 95°]. O1 has 2 Ti at 1.83 and 2.26 Å (180° apart) and 4 Ba at 2.81 Å. O2 has 2 Ti at 1.99 Å (171° apart) and 4 Ba (2 at 2.79 and 2 at 2.92 Å). The shortest Ba–Ti distance is 3.44 Å, Ba–Ba 3.98 Å and Ti–Ti 3.98 Å.", "Formation energy: −3.091 eV per atom, from bcc Ba (space group Im-3m), ω-Ti (space group P6/mmm; revPBE+D3 puts this form 19 meV per atom lower than hcp Ti) and O₂ molecules.", "Magnetism: no moments survive from a start with parallel spins.", "Band gap (revPBE+D3): 1.89 eV, indirect, from A to Γ. The least direct gap is 2.32 eV, at Γ."]}, "run_times": {"this_calculation": ["revPBE+D3 single point (5 atoms, 128 k-points, spin-polarised): 3 s on 4 vCPUs (AMD EPYC).", "revPBE+D3 relaxation, 3 runs (5 atoms): from 2 s (128 k-points, 2 steps) to 12 s (588 k-points, 4 steps) on 4 vCPUs, summing to 20 s.", "revPBE+D3 single point with band energies, 2 runs (5 atoms, 128 k-points): 1 s (bands at 6 k-points) and 2 s (bands at 91 k-points) on 4 vCPUs (AMD EPYC).", "s-dftd3, D3 dispersion energies at several volumes (5 atoms): 1 s on 4 vCPUs (Intel Xeon).", "Together these used 1.8 vCPU-minutes."]}}